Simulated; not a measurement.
{"formula": "Cu2GeSe3", "space_group": "Imm2", "property": "surface energy and work function", "of": {"face": "(0 1 1)", "terminations": ["half a plane of Cu, with Se at 0.44 Å beneath it as cut", "half a plane of Cu, with Se at 1.17 Å and Cu at 1.68 Å beneath it as cut"]}, "method": {"name": "r²SCAN on a slab", "program": "dft", "known_error": "In our r²SCAN tests, work functions were 0.2 eV too low on average and up to 0.7 (37 faces of 16 crystals), and five elements' mean surface energies within 21% of measurement; compounds' are untested."}, "notes": ["The surface stress is rough: in our test on one face of a metal, it went from 0.8 to 1.9 N/m with the mesh and the thickness.", "The cut leaves half of one plane on each side, and a face that ends in a whole plane can have very different values.", "The cut breaks 11.6 Cu–Se (2.39 to 2.42 Å) bonds per nm², for the two new faces together.", "The slab's two sides differ, so its energy and stress are their means, and any pair of numbers is in the order of the terminations.", "The slab is bare and stoichiometric. A learned potential (PET-OMat) chose its cut and starting positions, from which r²SCAN relaxed it, with its middle held. A reconstruction may have been missed, and no other thickness was tried.", "The remaining notes are on the crystal's structure and ground state.", "r²SCAN puts Cu's and Ag's filled d levels too high, so such a compound's gap is typically 0.6 to 1.1 eV too narrow, and can close."], "caution": "Some of these results are doubtful; see the notes after them.", "structure": {"cell": {"a": 3.986, "b": 11.728, "c": 5.537}, "sites": [["Cu", "4d", 0, 0.3327, 0], ["Ge", "2a", 0, 0, 0.0292], ["Se", "2b", 0, 0.5, 0.2548], ["Se", "4d", 0, 0.1698, 0.2629]], "relaxed_in": "r²SCAN", "starting_structure": "a calculated one from the Materials Project", "slab": {"atoms": 36, "thickness_A": 15.0, "surface_cell": {"a": 6.78, "b": 7.97, "gamma": 107.1}}}, "values": {"mean_surface_energy_J_per_m2": 0.4, "work_function_eV": [4.82, 4.45], "mean_tensile_surface_stress_averaged_over_directions_N_per_m": -0.1, "outer_atoms_move_out_from_slab_middle_A": [{"Cu": -0.96}, {"Cu": -1.19}]}, "ground_state": {"method": "r²SCAN", "program": "dft", "energy_above_hull_meV_per_atom": 12, "magnetic_order": "none"}, "notes_on_the_results": {"notes": ["Relaxing forms new Cu–Cu bonds of 2.67 Å.", "It moves Cu atoms by up to 1.6 Å, so the values are of a face that has rearranged, and may no longer end as it was cut.", "The atoms of so soft a crystal can stay where the learned potential left them, with forces under the limit, so the outer atoms' moves are unsure."]}, "run_times": {"this_property": ["The learned potential PET-OMat, first guess at the structure, which DFT may not use (6 atoms): 11 s on 4 vCPUs (AMD EPYC).", "The learned potential PET-OMat, screening and relaxations of candidate slabs, 3 runs (at most 112 atoms): from 37 s (1 face) to 4.3 min (14 faces) on 16 vCPUs, summing to 5.9 min.", "r²SCAN relaxation in a fixed cell, 3 runs (cell with vacuum): from 1.9 min (18 atoms, 70 k-points, 4 steps) to 14 min (36 atoms, 30 k-points, 5 steps) on 16 vCPUs, summing to 19 min.", "r²SCAN single point, 5 runs: from 39 s (6 atoms, 1,680 k-points) to 5.2 min (36 atoms, 56 k-points, cell with vacuum) on 16 vCPUs, summing to 9.5 min.", "r²SCAN single point (6 atoms, 1,344 k-points): 2.6 min on 4 vCPUs (Intel Xeon).", "Together these used 9.4 vCPU-hours.", "These runs were for 3 cuts of its faces together."]}}